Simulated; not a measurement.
{"formula": "K2NpBr6", "space_group": "P-31m", "property": "Mössbauer parameters", "of": {"nucleus": "237Np"}, "method": {"name": "r²SCAN+rVV10", "program": "dft", "known_error": "In our tests its isomer shifts missed 6 measured ones by 6 mm/s on average, of a range of 92."}, "notes": ["The parameters are for atoms at rest. They are calculated with harder PAW data than usual. Velocities are for the γ ray of 59.54 keV. The coupling is eQVzz, for the ground level's tabulated quadrupole moment Q of +3886 mb (Stone, IAEA, INDC(NDS)-0833, 2021).", "The isomer shift is against NpAl₂, from the density at the nucleus by a straight line that is fitted to the measured shifts of 6 sites. So few sites, of which only one is in a metal, make the known error itself unsure. The one of Np(VI) was missed by 16 mm/s when it was left out of the fit. We haven't compared this nucleus's calculated couplings with measured ones.", "Spin–orbit coupling is left out, which can move the gradients at and beside Np. In our tests it moved some heavy elements' by next to nothing, and Bi's in Bi₂Se₃ by over half.", "The gradients are those of the magnetic state, whose order, uneven filling of the orbitals or slight distortion can give a site a gradient or an asymmetry that the structure's symmetry forbids.", "The remaining notes are on the crystal's structure and ground state.", "A partly filled 5f shell has several states in r²SCAN, and a calculation can end in one that is up to 0.1 eV per atom above the lowest, with another gap and another ranking of the magnetic orders.", "The ground state's moments on neptunium are the spins alone, without the orbital moments that spin–orbit coupling brings. The real moments on neptunium, and their order, may be quite different, or they may vanish.", "r²SCAN puts the filled 5f levels of neptunium too high and the empty ones too low, so the real gap may be much wider than r²SCAN's, as it was by 1.5 to 2 eV in our tests of three dioxides.", "With spin–orbit coupling a gap in r²SCAN+rVV10 is usually too narrow, so it needn't be nearer the real one than the gap without.", "r²SCAN+rVV10 can choose the wrong magnetic order, or give one to a crystal that really has none."], "caution": "The crystal's structure or ground state is in some doubt; see the notes after the results.", "structure": {"cell": {"a": 7.929, "c": 6.37}, "sites": [["K", "2c", "1/3", "2/3", 0], ["Np", "1a", 0, 0, 0], ["Br", "6k", 0.2872, 0, 0.2485]], "relaxed_in": "r²SCAN+rVV10", "starting_structure": "a calculated one, made by putting other elements into a structure from the Materials Project or the Crystallography Open Database and relaxing it with the learned potential PET-OMat"}, "values": {"sites": {"Np": {"isomer_shift_mm_per_s": -2, "quadrupole_coupling_mm_per_s": null}}}, "ground_state": {"method": "r²SCAN+rVV10", "program": "dft", "energy_above_hull_meV_per_atom": 50, "magnetic_order": "ferromagnetic", "kind_of_order_is_decided_in_this_method": false}, "notes_on_the_results": {"notes": ["At Np the calculation gives a quadrupole coupling eQVzz of +7.04 mm/s, from Vzz = +3.60 along c and η = 0, with Vzz in 10²¹ V/m².", "No quadrupole coupling is given as a value, since the f shell may be partly filled, and this calculation can't be relied on for which of its orbitals are filled.", "No hyperfine field is given, since at Np it usually comes mostly from the 5f electrons' orbital moment, which needs spin–orbit coupling.", "The remaining notes are on the crystal's structure and ground state.", "The crystal lies 50 meV per atom above another structure of this formula, one from Alexandria in space group P2_1/c.", "The magnetic order is undecided, since the lowest states are too close to rank with confidence.", "The gap depends on the order: in r²SCAN+rVV10 and on the same k-points, another state, with opposed spins and no net moment, has a gap that is 0.12 eV wider."]}, "run_times": {"this_property": ["r²SCAN+rVV10 single point with electric field gradients (9 atoms, 150 k-points, spin-polarised, 800 eV cutoff): 92 s on 16 vCPUs (Intel Xeon)."]}}